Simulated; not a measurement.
{"formula": "CoOs(NH3)6(SCN)6", "space_group": "P-1", "property": "magnetic ground state among collinear orders", "method": {"name": "r²SCAN+rVV10", "program": "dft", "known_error": "On insulators without a U in our tests, it told rightly whether a magnet has a net moment or is an antiferromagnet in 124 of 135, missed measured ordered moments by 0.4 μB on average, and gave an order to 9 of 22 that really have none. Its competing phases and elements may have used any of our builds. Put on one zero, their energies agreed within 0.13 meV per atom in nine of ten, but about one magnetic run in fifty ended in another state."}, "notes": ["The moments are spins alone, and a site's is that within a sphere whose radius is about 0.4 of its atom's shortest bond.", "The values with spin–orbit coupling rest on a further run, with no atom moved and the spins started along c. All the others leave it out.", "Without a U, the gap in r²SCAN+rVV10 of a compound with moments on an open d shell can be several times too narrow.", "The magnetic orders were compared without spin–orbit coupling, which is strong on Os, and can change which is lowest."], "caution": "Some of these results are doubtful; see the notes after them.", "structure": {"cell": {"a": 7.369, "b": 7.691, "c": 9.04, "alpha": 97.58, "beta": 98.11, "gamma": 95.77}, "sites": [["Co", "1a", 0, 0, 0], ["Os", "1h", 0.5, 0.5, 0.5], ["C", "2i", 0.1645, 0.4651, 0.6878], ["C", "2i", 0.2717, 0.8433, 0.4676], ["C", "2i", 0.4729, 0.6596, 0.1695], ["N", "2i", 0.0121, 0.2419, 0.9548], ["N", "2i", 0.1064, 0.9405, 0.8152], ["N", "2i", 0.1353, 0.5433, 0.8], ["N", "2i", 0.1619, 0.8914, 0.3808], ["N", "2i", 0.2513, 0.0455, 0.1122], ["N", "2i", 0.4543, 0.229, 0.8863], ["H", "2i", 0.0276, 0.9757, 0.7237], ["H", "2i", 0.0362, 0.6725, 0.9672], ["H", "2i", 0.0625, 0.7533, 0.1485], ["H", "2i", 0.1224, 0.8098, 0.791], ["H", "2i", 0.1428, 0.2945, 0.9479], ["H", "2i", 0.2338, 0.0111, 0.8242], ["H", "2i", 0.2521, 0.0434, 0.2251], ["H", "2i", 0.3204, 0.1627, 0.0986], ["H", "2i", 0.333, 0.9511, 0.0814], ["S", "2i", 0.209, 0.3565, 0.5291], ["S", "2i", 0.358, 0.504, 0.2419], ["S", "2i", 0.422, 0.7798, 0.5974]], "relaxed_in": "r²SCAN+rVV10", "starting_structure": "a calculated one from the Open Quantum Materials Database"}, "values": {"magnetic_order": "antiferromagnetic", "kind_of_order_is_decided_in_this_method": true, "net_moment_μB_per_formula_unit": 0.0, "site_moments_μB": {"Os": [0.54, -0.54]}, "with_spin_orbit": {"sizes_of_spin_moments_μB": {"Os": 0.51}}, "without_it_on_the_same_k_points": {"sizes_of_spin_moments_μB": {"Os": 0.54}}, "list_of_orders": [{"order": "spins opposed in all of the Os–Os pairs at 7.37 Å, none at 7.69 Å and none at 9.04 Å", "energy_meV_per_magnetic_atom": -2.5}, {"order": "the ground state's order (spins opposed in all of the Os–Os pairs at 7.37 Å, all at 7.69 Å and none at 9.04 Å)", "energy_meV_per_magnetic_atom": -2.4}, {"order": "spins opposed in all of the Os–Os pairs at 7.37 Å, all at 7.69 Å and all at 9.04 Å", "energy_meV_per_magnetic_atom": -2.4}, {"order": "parallel spins", "energy_meV_per_magnetic_atom": 0}]}, "ground_state": {"method": "r²SCAN+rVV10", "program": "dft", "energy_above_hull_meV_per_atom": 147}, "notes_on_the_results": {"notes": ["By their coarse meshes of k-points, the list's energies can be several meV off.", "The crystal's relaxation began in space group R-3 with 44 atoms in the primitive cell, and didn't keep that symmetry.", "Spins are opposed in all of the Os–Os pairs at 7.37 Å and in all at 7.69 Å. The spins form alternating (1 −1 0) layers, 5.6 Å apart. With its spins parallel, the net moment is 1.00 μB per formula unit, which counts the spin outside the spheres too.", "This is the lowest state found from 21 collinear starts. The list's distances and energies, per Os, are from rougher runs with fewer k-points, on one structure close to the final one. With the two compared states relaxed and with the full k-points, this state lies 2.3 meV per Os below parallel spins. The order that is lowest in the list has no final run to set against this one, so the pattern of the opposed spins is in doubt. The list leaves out further states, from 0.0 up.", "The starting structure's symmetry leaves electrons in a partly filled degenerate level, which this order's lower symmetry splits. Parallel spins weren't found with the same distortion, so the small difference between the two may hold more than a coupling of the spins.", "Holding a net 3 μB per Os in place of 1 costs 1.9 eV with no atom moved, so that wasn't relaxed."]}}